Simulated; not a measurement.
{"formula": "C18H20O8P2Pb", "space_group": "C2", "property": "spontaneous polarisation and its reversal", "method": {"name": "r²SCAN+rVV10, with a search for a non-polar structure from which the Berry phase could be followed, at 0 K", "program": "The DFT code, with our own scripts for that search", "known_error": "The search can miss a real ferroelectric, as in our tests it did NaNO₂, which reverses by turning its groups."}, "notes": ["The values leave out spin–orbit coupling.", "The remaining notes are on the crystal's structure and ground state.", "The gap in r²SCAN+rVV10 is typically 20 to 30% too narrow, by our tests."], "values": {"spontaneous_polarisation_μC_per_cm2": null, "switching_barrier_upper_bound_meV_per_atom": null, "polar_well_depth_upper_bound_meV_per_atom": null, "ideal_switching_field_upper_bound_MV_per_cm": null}, "structure": {"cell": {"a": 22.373, "b": 8.445, "c": 5.094, "beta": 99.48}, "sites": [["Pb", "2a", 0, 0.0107, 0], ["H", "4c", 0.0296, 0.6281, 0.3354], ["H", "4c", 0.055, 0.4945, 0.7915], ["H", "4c", 0.0841, 0.1065, 0.5621], ["H", "4c", 0.1053, 0.6154, 0.2972], ["H", "4c", 0.1308, 0.4837, 0.7545], ["H", "4c", 0.1527, 0.3311, 0.1583], ["H", "4c", 0.1788, 0.6815, 0.0515], ["H", "4c", 0.1798, 0.9749, 0.3634], ["H", "4c", 0.2089, 0.4839, 0.5423], ["H", "4c", 0.2094, 0.1824, 0.8635], ["C", "4c", 0.0727, 0.3282, 0.5088], ["C", "4c", 0.0756, 0.6244, 0.4471], ["C", "4c", 0.0848, 0.4864, 0.6414], ["C", "4c", 0.1717, 0.826, 0.6988], ["C", "4c", 0.2034, 0.745, 0.918], ["C", "4c", 0.204, 0.9115, 0.5335], ["C", "4c", 0.2018, 0.3313, 0.1986], ["C", "4c", 0.2331, 0.4153, 0.4134], ["C", "4c", 0.2337, 0.2463, 0.0324], ["P", "4c", 0.0904, 0.8119, 0.6152], ["O", "4c", 0.0468, 0.3102, 0.2803], ["O", "4c", 0.0622, 0.8104, 0.8672], ["O", "4c", 0.0692, 0.9472, 0.4236], ["O", "4c", 0.0931, 0.2089, 0.667]], "relaxed_in": "r²SCAN+rVV10", "starting_structure": "a measured one from the Crystallography Open Database"}, "ground_state": {"method": "r²SCAN+rVV10", "program": "dft", "energy_above_hull_meV_per_atom": 160, "magnetic_order": "none"}, "notes_on_the_results": {"notes": ["No polarisation is given. It would be the change from a non-polar structure that lies halfway between the crystal and a copy with its whole polarisation reversed. No such structure was found in the crystal's own cell that the atoms could reach by moving directly, without colliding. A non-polar structure that leads to no such copy may still lie nearby. Each atom is taken straight to a nearby place of its kind in the reversed copy, so routes on which a group turns far, and most on which layers slide, aren't tried."]}}